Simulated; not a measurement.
{"formula": "HfFe5B2", "space_group": "Immm", "property": "magnetic moments under pressure", "method": {"name": "r²SCAN, from cells of slightly less and more volume with the shape and atoms relaxed, at 0 K", "program": "dft", "known_error": "In our tests of r²SCAN on three strongly magnetic metals, the net moment's fall with pressure was within 12% of the measured one in two of them, but three times too small in YFe₂, and in 29 crystals whose d ln m/d ln V was 1 or more, another meta-GGA found no magnetic order in half, and typically differed by a factor of two in the rest."}, "notes": ["The values leave out spin–orbit coupling.", "The remaining notes are on the crystal's structure and ground state.", "r²SCAN puts the magnetic metals Cr, Fe and Co too low in energy beside many of their compounds, so one that has been made can seem unstable, most of all where that element is among its competing phases.", "r²SCAN can give a metal moments that are too large, or that the real one lacks, and can choose the wrong order."], "values": {"log_moment_slope_with_log_volume": 0.84, "hydrostatic_bulk_modulus_GPa": 206}, "structure": {"cell": {"a": 3.188, "b": 6.571, "c": 8.435}, "sites": [["Hf", "2a", 0, 0, 0], ["Fe", "2d", 0.5, 0, 0.5], ["Fe", "8l", 0, 0.1869, 0.3409], ["B", "4j", 0.5, 0, 0.2382]], "relaxed_in": "r²SCAN", "starting_structure": "a calculated one from the Alexandria database"}, "ground_state": {"method": "r²SCAN", "program": "dft", "energy_above_hull_meV_per_atom": 111, "magnetic_order": "ferromagnetic"}, "notes_on_the_results": {"notes": ["With 2% less and more volume (steps of 0.02 in ln V), and the shape and atoms relaxed, in the same magnetic order, the pressure changes by +4.29 and −3.94 GPa, which is a bulk modulus of 206 GPa. Each 1% of volume changes a by 0.33%, b by 0.34% and c by 0.33%.", "The integral of the spin density's size, which is 1.65 μB per atom, changes by −1.71% when squeezed and by +1.66% when stretched, so d ln m/d ln V is 0.84. The net moment changes by −0.114 and +0.107 μB per formula unit."]}, "run_times": {"this_property": ["r²SCAN relaxation in a fixed cell, 6 runs (8 atoms, 1,152 k-points, spin-polarised): from 19 s (2 steps) to 28 s (3 steps) on 16 vCPUs (AMD EPYC), summing to 2.4 min."]}}